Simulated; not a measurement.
{"formula": "PbGa2NpCl8", "space_group": "P2/m", "property": "effective masses", "method": {"name": "r²SCAN+rVV10 without spin–orbit coupling or phonons, as the bare bands' conductivity masses, averaged over each edge's carriers at 300 K", "program": "The DFT code and BoltzTraP2 26.3.1"}, "notes": ["A carrier's mass is the harmonic mean over directions.", "The distance to the next band is the least at one k-point, among the states within 0.1 eV of the edge.", "The moments are held in their order, which a real crystal may have lost at 300 K. Another order, even of nearly the same energy, can halve or double a heavy mass.", "Values are capped at 50 mₑ. A heavier mass is only rough, and the interpolation's noise can make it far too light.", "In reality an actinide's 5f bands are much changed by spin–orbit coupling and by correlation, which are left out, so the figures for any edge that is made of them are only a rough guide.", "The remaining notes are on the crystal's structure and ground state.", "A partly filled 5f shell has several states in r²SCAN, and a calculation can end in one that is up to 0.1 eV per atom above the lowest, with another gap and another ranking of the magnetic orders.", "The ground state's moments on neptunium are the spins alone, without the orbital moments that spin–orbit coupling brings. The real moments on neptunium, and their order, may be quite different, or they may vanish.", "r²SCAN puts the filled 5f levels of neptunium too high and the empty ones too low, so the real gap may be much wider than r²SCAN's, as it was by 1.5 to 2 eV in our tests of three dioxides.", "With spin–orbit coupling a gap in r²SCAN+rVV10 is usually too narrow, so it needn't be nearer the real one than the gap without.", "r²SCAN+rVV10 can choose the wrong magnetic order, or give one to a crystal that really has none."], "caution": "Some of these results are doubtful; see the notes after them.", "values": {"electron_mass_mₑ": "over 50", "electron_masses_by_direction_mₑ": {"along [101]": 25, "at 4° from [10−1]": "over 50", "along b": "over 50"}, "electron_density_of_states_mass_mₑ": 16, "effective_density_of_conduction_states_at_300_K_per_cm3": 1.6e+21, "distance_to_the_next_conduction_band_of_its_spin_eV": 0.02, "hole_mass_mₑ": 5.6, "hole_masses_by_direction_mₑ": {"at 3° from c": 3.0, "at 3° from the normal to the bc plane": 8.5, "along b": 13}, "hole_density_of_states_mass_mₑ": 7.2, "effective_density_of_valence_states_at_300_K_per_cm3": 4.9e+20, "distance_to_the_next_valence_band_of_its_spin_eV": 0.01}, "structure": {"cell": {"a": 6.805, "b": 8.487, "c": 6.37, "beta": 93.83}, "sites": [["Pb", "1a", 0, 0, 0], ["Ga", "2l", 0.5, 0.2371, 0.5], ["Np", "1b", 0, 0.5, 0], ["Cl", "2m", 0.2495, 0, 0.378], ["Cl", "2n", 0.2044, 0.5, 0.3504], ["Cl", "4o", 0.2304, 0.2712, 0.8736]], "relaxed_in": "r²SCAN+rVV10", "starting_structure": "a calculated one from the Alexandria database"}, "ground_state": {"method": "r²SCAN+rVV10", "program": "dft", "energy_above_hull_meV_per_atom": 188, "magnetic_order": "antiferromagnetic", "kind_of_order_is_decided_in_this_method": false}, "notes_on_the_results": {"notes": ["Electrons: 25.1 mₑ along [101], 260 at 4° from [10−1] and 900 along b, with a harmonic mean of 67. Their density-of-states mass, with all bands and valleys, is 16.1 mₑ. At the edge's own wavevector, the next band of its spin lies 0.07 eV higher. Among the states within 0.1 eV of the edge, that vertical distance falls to about 0.02 eV.", "The gap of these bands, 1.14 eV, is well under HSE06's, 2.02, so their edges may be other states than the real ones, or have other shapes.", "The magnetic cell is twice as large as the crystal's primitive cell. That folds the bands, so the next band can be the same one, brought from another wavevector.", "The remaining notes are on the crystal's structure and ground state.", "The crystal's relaxation moved far from the starting structure.", "The magnetic order is undecided, since the lowest states are too close to rank with confidence.", "The gap depends on the order: in r²SCAN+rVV10 and on the same k-points, another state, with a net moment of 3.0 μB per formula unit, has a gap that is 0.09 eV narrower."], "on_the_method": {"known_error": "We have no test on magnets or on bands as narrow as its electrons' and holes', whose masses depend strongly on the functional, and whose real carriers often hop as small polarons."}}, "run_times": {"this_property": ["r²SCAN+rVV10 single point with band energies, 6 runs (24 atoms, 60 k-points, spin-polarised): from 90 s (bands at 26 k-points) to 5.8 min (bands at 263 k-points) on 16 vCPUs, summing to 18 min.", "BoltzTraP2, band interpolation and Boltzmann transport (24 atoms, 16 bands, 452 irreducible k-points): 14 s on 4 vCPUs (AMD EPYC).", "Together these used 4.8 vCPU-hours."]}}